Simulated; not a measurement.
{"formula": "C3HClS3", "space_group": "P2_1/c", "property": "spin–orbit splittings at the band edges", "method": {"name": "r²SCAN with spin–orbit coupling", "program": "dft", "known_error": "In our tests on 11 semiconductors with no atom heavier than tellurium, r²SCAN's split-off energies were typically 5% under the measured ones (in Carrier and Wei, arXiv:cond-mat/0403409), while its gaps are usually too narrow, and its spin splittings have had only one test against measurement (Sakano et al., arXiv:1205.3005)."}, "notes": ["The bands, and so the gap, were made self-consistent with spin–orbit coupling, with no atom moved.", "The crystal has an inversion, which with time reversal keeps every level twofold, so no band's spins are split.", "Coordinates of k are in the reciprocal axes of the conventional cell.", "The remaining notes are on the crystal's structure and ground state.", "In a crystal of molecules, the gap in r²SCAN+rVV10 was typically 35 to 45% narrower than by G₀W₀ in our tests."], "values": {"r²SCAN_gap_without_the_coupling_eV": 2.38, "r²SCAN_gap_with_the_coupling_eV": 2.38, "valence_top_at": "near k = (0.38, 0, −0.33)", "conduction_bottom_at": "zone-boundary point k = (0.5, 0, 0)", "valence_spin_splitting_meV": 0, "valence_spin_splitting_coefficient_α_eV_Å": 0, "conduction_spin_splitting_meV": 0, "conduction_spin_splitting_coefficient_α_eV_Å": 0}, "structure": {"cell": {"a": 3.94, "b": 10.646, "c": 13.51, "beta": 96.09}, "sites": [["C", "4e", 0.1101, 0.1516, 0.3932], ["C", "4e", 0.1176, 0.2046, 0.4838], ["C", "4e", 0.2068, 0.6353, 0.6353], ["H", "4e", 0.2196, 0.0617, 0.3771], ["S", "4e", 0.0768, 0.6499, 0.509], ["S", "4e", 0.0904, 0.7372, 0.2038], ["S", "4e", 0.415, 0.5115, 0.6844], ["Cl", "4e", 0.3035, 0.1385, 0.5921]], "relaxed_in": "r²SCAN+rVV10", "starting_structure": "a measured one from the Crystallography Open Database"}, "ground_state": {"method": "r²SCAN+rVV10", "program": "dft", "energy_above_hull_meV_per_atom": 301, "magnetic_order": "none"}, "notes_on_the_results": {"notes": ["Without the coupling, neither edge is a threefold level that lies clear of the other bands, so no split-off energy is given.", "The remaining notes are on the crystal's structure and ground state.", "Its volume ends 6% smaller than in the measured structure from which it began. The calculation leaves out thermal and zero-point expansion."]}, "run_times": {"this_property": ["r²SCAN single point (32 atoms, 20 k-points): 21 s on 4 vCPUs (Intel Xeon).", "r²SCAN single point (32 atoms, 84 k-points): 17 s on 16 vCPUs (Intel Xeon).", "r²SCAN single point with band energies, 3 runs (32 atoms, 20 k-points): from 7 s (bands at 28 k-points) to 10 s (bands at 63 k-points) on 16 vCPUs (AMD EPYC), summing to 24 s.", "r²SCAN+SOC single point with band energies (32 atoms, 20 k-points, with a search for the band edges over many further k-points): 18 s on 16 vCPUs (Intel Xeon).", "Together these used 17 vCPU-minutes."]}}